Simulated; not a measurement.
{"material": "amorphous Ta₆₃La₃₇ oxide", "nominal_atomic_percent": {"La": 11.82, "O": 68.05, "Ta": 20.13}, "how_its_cells_were_made": "The learned potential PET-MAD-S 1.6 cooled 6 melts of about 100 atoms (starting temperature 4200 to 4500 K) at 93 to 98 K/ps, with its pressure corrected to DFT's, to 45% of their starting temperature, and then to 300 K in a few ps. VASP, in r²SCAN+rVV10 without spin, then relaxed each glass's atoms and volume at 0 K. Springs kept the hot anions from pairing. So fast a quench leaves more disorder than a real glass has, and the composition may really crystallise or unmix.", "cell": "Number 6 of 6. One cell's values scatter about the glass's.", "atoms_in_the_cell": {"La": 12, "O": 68, "Ta": 20}, "structure": {"method": "A learned potential's quench, last relaxed in r²SCAN+rVV10 by our DFT code.", "cubic_cell_side_angstrom": 11.254, "positions_angstrom": {"La": [[11.02, 3.29, 6.66], [10.86, 6.31, 1.92], [2.52, 0.57, 10.53], [2.97, 5.01, 10.76], [5.78, 2.22, 4.86], [9.75, 0.59, 9.65], [3.36, 7.62, 3.04], [2.21, 0.33, 5.32], [8.3, 7.72, 10.03], [2.92, 8.64, 7.28], [6.34, 9.59, 5.53], [11.2, 2.01, 2.15]], "O": [[3.96, 10.03, 5.89], [9.77, 2.9, 8.75], [4.45, 2.25, 7.15], [0.36, 10.36, 9.7], [0.99, 9.96, 6.7], [4.03, 0.86, 3.78], [3.37, 7.08, 0.79], [4.95, 0.5, 9.7], [2.01, 7.45, 9.67], [6.29, 0.33, 6.85], [6.3, 0.07, 3.89], [1.71, 1.76, 7.37], [6.05, 5.0, 6.69], [2.25, 3.15, 1.08], [3.19, 9.77, 9.34], [9.47, 5.16, 9.94], [5.46, 8.99, 3.08], [7.47, 4.94, 1.21], [10.52, 2.5, 4.49], [1.83, 9.24, 0.28], [8.94, 1.33, 0.63], [10.17, 8.19, 5.85], [6.43, 9.15, 9.5], [3.91, 5.8, 4.78], [6.63, 11.04, 1.3], [3.04, 9.96, 2.77], [10.83, 7.53, 8.58], [10.56, 10.4, 1.41], [1.63, 0.53, 1.44], [8.77, 6.71, 2.76], [6.52, 4.44, 4.19], [3.19, 2.7, 9.64], [4.4, 3.44, 3.11], [0.16, 2.16, 10.71], [1.81, 2.16, 3.66], [4.58, 7.23, 9.55], [7.62, 3.21, 10.39], [10.46, 0.79, 6.49], [8.24, 7.37, 7.64], [1.05, 4.12, 8.8], [9.14, 4.92, 7.2], [8.83, 10.47, 5.35], [7.97, 2.16, 5.5], [2.2, 4.11, 6.24], [5.1, 7.38, 6.78], [4.83, 4.43, 0.64], [4.21, 0.94, 1.27], [0.49, 10.82, 3.85], [4.71, 9.73, 0.37], [6.91, 7.4, 4.72], [6.91, 5.63, 9.18], [9.95, 3.83, 1.18], [0.06, 5.67, 6.01], [0.67, 5.19, 0.05], [7.35, 0.61, 9.41], [7.02, 7.76, 0.75], [9.46, 9.94, 8.14], [8.37, 10.12, 11.01], [1.41, 5.49, 3.38], [2.1, 7.48, 5.37], [6.83, 2.69, 2.15], [5.61, 6.35, 2.8], [3.87, 4.95, 8.33], [6.98, 2.92, 7.97], [10.48, 7.87, 0.02], [9.08, 0.8, 3.02], [8.18, 9.36, 2.77], [0.96, 8.17, 2.57]], "Ta": [[9.91, 6.82, 7.1], [8.18, 3.15, 0.88], [2.89, 3.12, 7.86], [6.35, 10.58, 10.59], [5.87, 4.5, 2.13], [9.27, 1.1, 4.89], [8.68, 10.76, 1.62], [1.1, 10.04, 2.27], [5.77, 5.93, 5.06], [3.59, 8.46, 10.71], [3.18, 2.21, 2.37], [5.96, 1.36, 8.27], [0.53, 8.56, 10.15], [10.33, 10.01, 6.56], [7.23, 7.68, 2.56], [11.04, 3.94, 10.2], [4.99, 10.83, 2.55], [1.8, 5.67, 5.16], [5.34, 6.1, 8.16], [8.2, 4.19, 8.73]]}}, "density": {"method": "The volume that VASP's r²SCAN+rVV10 gave after the learned potential's quench.", "known_error": "It was 4% from the measured density (root mean square) in 45 oxide glasses and dense films.", "g_per_cm3": 7.43}, "thermal_conductivity": {"method": "Calculated by the harmonic theory of Allen and Feldman, in r²SCAN+rVV10 without spin, by our plane-wave PAW DFT code. That relaxed the cell's atoms again at its volume, to 0.003 eV/Å, and found its force constants by perturbation theory, at 500 eV and Γ. They were interpolated to 4×4×4 wavevectors, with the long-ranged forces of the Born charges. A mode's diffusivity sums its couplings to the others by the heat flux, and we gave that sum's delta function a Gaussian's standard deviation of 1 meV, which is four spacings of the lower half of the modes. The modes have Bose–Einstein statistics, and the structure is frozen at every temperature. Anharmonicity, the long free paths of sound waves, any electrons' heat and a film's interfaces are left out.", "known_error": "It usually reads low, and it failed its check on films. For about 55 bulk oxide glasses at room temperature, it gave a median 0.8 of the measured value, and 0.65 to 1.1 for eight in ten. About a quarter of those were measured as diffusivities, which we multiplied by our own heat capacities. For 19 oxide and nitride films the median was 0.8 too, but that range was 0.5 to 1.6, and it predicted the changes between one laboratory's films no better than assuming none. In–Zn and In–Ga–Zn oxides read 0.45 to 0.75, and no oxide of Hf or Zr could be checked. Other temperatures are nearly unchecked, and the cold values can be much lower still, as Si₃N₄'s was at 100 K.", "cautions": ["Some of these results are doubtful; see the notes after them."], "at_300_k_w_per_m_k": 0.67, "along_x_y_and_z_at_300_k_w_per_m_k": [0.712, 0.653, 0.645], "by_temperature_w_per_m_k": {"100 K": 0.371, "150 K": 0.486, "200 K": 0.569, "250 K": 0.628, "300 K": 0.67, "400 K": 0.724, "500 K": 0.754, "600 K": 0.772}, "notes_on_the_results": {"cautions": ["In this cell, some interpolated modes away from Γ are imaginary, and are left out."]}}, "dielectric_response": {"method": "Perturbation theory in r²SCAN+rVV10 by our DFT code, on a shifted 2×2×2 mesh, with the ions' part from the harmonic modes at Γ. One soft mode can dominate that part in a cell.", "known_error": "These weren't themselves checked against measurements. In 356 oxide cells both constants were a median 2% above those of a method in VASP, whose static constant erred by about 25% against measured oxides. That one was 1.6 to 1.8 times too high for five of nine films with much La or Zr, and only 0.4 to 0.6 of the four highest measured constants, those of Nb₂O₅, SrTa₂O₆, LaLuO₃ and a bismuth borate.", "electronic_dielectric_constant": 4.21, "static_dielectric_constant": 22.1, "mean_born_charges_e": {"La": 4.36, "O": -2.43, "Ta": 5.65}}, "run_times": ["r²SCAN+rVV10 relaxation, perturbation theory with a field and Allen–Feldman sums in our DFT code (100 atoms): 670 s on 16 vCPUs (AMD EPYC)."]}